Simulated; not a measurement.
{"formula": "LaY2Cu4Ge4", "space_group": "Immm", "property": "orbital make-up of the electronic states", "method": {"name": "r²SCAN, with Löwdin's projections of the states", "program": "our DFT code", "known_error": "In our tests on 61 crystals, our DFT code and VASP agreed within 0.05 eV on a centre and 1 point on a share nine times in ten, but another choice of orbitals often changes a share by 10 to 60% of itself, and typically moves a centre by 0.1 eV, or by 0.3 for an early metal's d and 0.7 for a metal's p."}, "notes": ["Our DFT code projects the states on free atoms' orbitals, made orthogonal by Löwdin's method, and our own script averages over energy, so counts and shares are approximate.", "A shell's centre is the mean energy of the middle 80% of its filled states, over all its element's atoms, and its marks are the means around their 10% and 90% points. Its count includes its share of the bonds, so a formally empty shell has one too.", "Energies are from the Fermi level, and states are counted down to −12 eV, or −17 for La 5d, Y 4d, Ge 4s and Ge 4p. A shell may have gaps between its marks, so its centre is a mean and needn't be a level. Weight in a distant band can pull a mark far out, and the centre too.", "Densities of states are of both spins, and are converged to about 5%, except beside narrow peaks and in dips. Those at the Fermi level are averaged over about 0.1 eV, so beside a steep edge they take in its tail.", "The rest of the states lies in shells that aren't named, such as most elements' outer s, or in no orbital, as between the atoms. Most metals' empty p shells aren't projected on, so their neighbours' counts and shares take in part of that weight.", "The d shells of La and Y are wide enough to take in part of the neighbours' states, so their weight in the filled states and at the Fermi level can be too high.", "The f shell of La is empty in the free atom, so its count is mixed in from other states, and its weight in the filled states and at the Fermi level depends much on the projection."], "values": {"filled_shells": {"La 5d": {"electrons_per_atom": 2.4, "centre_eV": -2.58, "lower_mark_eV": -7.7, "upper_mark_eV": -0.4}, "La 4f": {"electrons_per_atom": 0.2, "centre_eV": -1.86, "lower_mark_eV": -5.2, "upper_mark_eV": -0.4}, "Y 4d": {"electrons_per_atom": 2.2, "centre_eV": -2.68, "lower_mark_eV": -7.9, "upper_mark_eV": -0.5}, "Cu 3d": {"electrons_per_atom": 9.7, "centre_eV": -3.15, "lower_mark_eV": -4.0, "upper_mark_eV": -2.2}, "Ge 4s": {"electrons_per_atom": 1.4, "centre_eV": -8.77, "lower_mark_eV": -10.3, "upper_mark_eV": -4.4}, "Ge 4p": {"electrons_per_atom": 3.3, "centre_eV": -2.76, "lower_mark_eV": -5.7, "upper_mark_eV": -0.7}}, "states_at_the_fermi_level_per_eV_per_atom": 0.21, "mean_states_per_eV_per_atom_in_ranges_from_the_fermi_level": {"−1.5 to 0 eV": 0.54, "−0.3 to 0 eV": 0.3, "0 to 0.3 eV": 0.16, "0 to 1.5 eV": 0.26}, "shares_at_the_fermi_level_percent": {"Ge 4p": 33, "Y 4d": 26, "La 5d": 16, "Cu 3d": 16, "Ge 4s": 2, "La 4f": 2, "the rest": 6}, "states_at_the_fermi_level_per_eV_per_atom_of_its_element": {"La 5d": 0.38, "La 4f": 0.036, "Y 4d": 0.31, "Cu 3d": 0.092, "Ge 4s": 0.011, "Ge 4p": 0.19}}, "structure": {"cell": {"a": 4.208, "b": 6.791, "c": 14.054}, "sites": [["La", "2a", 0, 0, 0], ["Y", "4j", 0.5, 0, 0.3695], ["Cu", "8l", 0, 0.3121, 0.3302], ["Ge", "4h", 0, 0.1833, 0.5], ["Ge", "4i", 0, 0, 0.2201]], "relaxed_in": "r²SCAN", "starting_structure": "a calculated one from the Open Quantum Materials Database"}, "ground_state": {"method": "r²SCAN", "program": "our DFT code", "energy_above_hull_meV_per_atom": 26, "magnetic_order": "none"}, "notes_on_the_results": {"notes": ["Within 1.5 eV of the Fermi level the density of states, per eV and atom and averaged over about 0.1 eV, is highest (0.76) at −0.95 eV. Within 1.5 eV of the Fermi level it is lowest (0.15) at +0.25 eV."]}, "run_times": {"this_property": ["Our DFT code, r²SCAN single point with density of states (11 atoms, 9×9×9 k-mesh, 16×16×16 k-mesh for the density of states): 67 s on 16 vCPUs (AMD EPYC)."]}}